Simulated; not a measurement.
{"material": "amorphous Si₅₄H₄₆ at 1.951 g/cm³", "nominal_atomic_percent": {"H": 46.0, "Si": 54.0}, "how_its_cells_were_made": "Learned potentials (NEPs) cooled 6 melts of about 148 atoms (starting temperature 2000 to 2200 K) at 4.4 to 19 K/ps, at the stated density. Of several coolings of each, the amorphous one of lowest energy was annealed by the learned potential PET-MAD. The amorphous ones were 6 from NEP89. VASP, in r²SCAN+rVV10 without spin, then relaxed each glass's atoms at 0 K. Springs hindered gas molecules from forming while it was hot. The density is an input. So fast a quench leaves far more dangling bonds than a real film has, and the composition may really crystallise or unmix.", "cell": "Number 1 of 6. One cell's values scatter about the glass's.", "atoms_in_the_cell": {"H": 68, "Si": 80}, "structure": {"method": "A learned potential's quench, last relaxed in r²SCAN+rVV10 by our DFT code.", "cubic_cell_side_angstrom": 12.537, "positions_angstrom": {"H": [[0.49, 6.84, 12.39], [10.47, 7.22, 0.62], [5.42, 4.97, 3.97], [7.07, 4.38, 2.63], [2.22, 1.3, 1.86], [5.74, 0.78, 5.6], [12.53, 3.35, 10.04], [0.83, 9.91, 1.47], [12.17, 2.64, 12.4], [7.04, 6.09, 1.43], [8.34, 10.29, 4.95], [12.1, 8.09, 2.53], [11.47, 10.38, 1.08], [8.96, 7.5, 1.93], [5.19, 2.05, 7.61], [5.06, 3.09, 5.51], [7.94, 12.21, 6.83], [3.65, 7.2, 9.27], [10.75, 7.91, 8.63], [6.03, 7.51, 6.85], [1.11, 1.11, 12.29], [3.63, 2.07, 9.11], [7.9, 8.12, 5.94], [5.17, 0.84, 9.41], [5.78, 4.76, 0.2], [2.57, 7.03, 12.12], [2.79, 0.55, 10.84], [2.06, 12.13, 3.46], [5.46, 3.53, 9.56], [5.58, 6.62, 2.87], [1.41, 3.09, 1.07], [2.63, 5.74, 3.63], [6.84, 9.63, 4.23], [6.58, 5.26, 10.16], [4.77, 5.4, 7.12], [0.58, 12.11, 1.51], [0.39, 6.88, 8.58], [7.15, 1.59, 6.82], [10.43, 4.45, 10.02], [7.47, 8.34, 8.56], [3.93, 1.08, 3.26], [10.34, 5.32, 7.9], [2.97, 12.04, 6.4], [2.02, 6.75, 1.81], [2.58, 10.56, 7.37], [12.2, 5.71, 6.68], [9.8, 8.61, 11.39], [8.18, 1.73, 4.97], [0.76, 6.53, 4.02], [2.67, 10.0, 4.57], [6.8, 11.82, 4.66], [6.88, 2.52, 0.95], [4.7, 6.49, 11.08], [4.68, 10.63, 4.17], [3.05, 11.34, 9.37], [11.68, 8.71, 12.23], [1.31, 4.61, 11.96], [12.35, 8.03, 6.24], [2.14, 5.83, 10.23], [10.83, 2.68, 9.03], [3.59, 5.63, 0.69], [5.45, 2.68, 3.3], [7.37, 7.31, 3.74], [6.58, 4.85, 5.98], [0.65, 8.88, 4.39], [7.65, 3.59, 10.43], [8.51, 6.11, 9.22], [4.59, 11.63, 7.23]], "Si": [[4.82, 0.33, 2.34], [8.71, 9.56, 11.05], [5.41, 9.34, 4.36], [2.24, 9.69, 1.11], [10.43, 0.62, 2.93], [0.08, 4.27, 6.69], [10.2, 9.81, 7.26], [10.21, 1.85, 10.1], [1.33, 0.34, 4.52], [0.04, 11.27, 5.62], [6.35, 9.02, 0.96], [9.3, 10.68, 9.15], [7.33, 6.96, 0.26], [5.24, 10.6, 12.09], [2.18, 8.4, 11.71], [6.82, 12.3, 3.25], [10.95, 5.63, 10.74], [3.97, 2.59, 12.18], [0.15, 11.21, 10.83], [2.53, 4.25, 3.81], [9.78, 4.25, 1.01], [2.76, 7.89, 2.41], [11.08, 11.09, 3.79], [2.22, 3.74, 6.0], [6.17, 6.49, 10.88], [9.11, 9.88, 3.73], [6.7, 12.36, 11.84], [2.0, 9.29, 7.89], [10.95, 12.21, 9.6], [11.8, 4.98, 1.88], [2.01, 12.29, 9.86], [2.69, 1.01, 6.25], [8.66, 11.42, 0.02], [10.28, 6.63, 4.74], [11.83, 7.34, 9.47], [6.92, 8.46, 9.94], [10.15, 1.45, 6.58], [3.21, 8.56, 9.7], [0.02, 8.87, 11.05], [2.55, 4.82, 9.22], [4.84, 1.81, 6.2], [7.46, 11.61, 8.11], [4.72, 3.96, 3.14], [0.11, 5.42, 12.32], [8.19, 2.46, 7.39], [8.39, 3.7, 2.75], [9.25, 7.82, 6.48], [7.96, 4.51, 6.4], [9.5, 4.47, 4.65], [12.04, 6.81, 3.29], [0.87, 3.45, 2.4], [0.75, 3.42, 8.77], [9.53, 6.31, 12.43], [10.14, 11.75, 5.87], [10.69, 2.51, 12.25], [2.9, 7.71, 6.45], [12.44, 9.35, 6.94], [5.81, 1.54, 0.57], [3.27, 5.47, 7.1], [1.38, 1.23, 8.15], [5.46, 10.55, 7.75], [7.78, 10.6, 1.98], [12.11, 11.62, 0.53], [11.87, 0.24, 7.54], [8.78, 7.64, 3.39], [4.49, 4.47, 0.88], [12.31, 1.83, 3.61], [8.34, 1.51, 3.51], [5.07, 8.59, 6.5], [8.0, 2.35, 9.68], [5.06, 9.85, 9.91], [5.03, 7.95, 2.56], [11.22, 3.03, 5.29], [4.06, 3.23, 9.94], [3.57, 11.54, 0.85], [2.1, 8.62, 4.47], [2.43, 1.02, 0.42], [9.0, 5.98, 7.83], [6.6, 0.55, 9.69], [10.29, 0.43, 0.63]]}}, "density": {"method": "It's an input.", "g_per_cm3": 1.95}, "pressure": {"method": "The static pressure at that density, in r²SCAN+rVV10 by our DFT code.", "known_error": "It was within 1.5 GPa of VASP's in 19 films. It depends on the quench, and isn't a prediction of a deposited film's stress.", "gpa": 5.3}, "thermal_conductivity": {"method": "Calculated by the harmonic theory of Allen and Feldman, in r²SCAN+rVV10 without spin, by our plane-wave PAW DFT code. That relaxed the cell's atoms again at its volume, to 0.003 eV/Å, and found its force constants by perturbation theory, at 500 eV and the k-point (¼, ¼, ¼). They were interpolated to 4×4×4 wavevectors, with the long-ranged forces of the Born charges. A mode's diffusivity sums its couplings to the others by the heat flux, and we gave that sum's delta function a Gaussian's standard deviation of 1.1 meV, which is four spacings of the lower half of the modes. The modes have Bose–Einstein statistics, and the structure is frozen at every temperature. Anharmonicity, the long free paths of sound waves, any electrons' heat and a film's interfaces are left out.", "known_error": "It failed its check, and can read far too low. For 17 films of silicon nitride, silicon and carbon at room temperature, it gave a median 0.7 of the measured value, and 0.4 to 1.0 for eight in ten. It told them apart no better than one constant does. Hydrogenated silicon came out at a third of the measured value, and a bulk diamond-like carbon at under a tenth. Three carbon films read 0.8 to 1.5 at room temperature, and 0.4 to 0.9 at 100 K.", "at_300_k_w_per_m_k": 0.5, "along_x_y_and_z_at_300_k_w_per_m_k": [0.485, 0.507, 0.508], "by_temperature_w_per_m_k": {"100 K": 0.311, "150 K": 0.386, "200 K": 0.437, "250 K": 0.474, "300 K": 0.5, "400 K": 0.533, "500 K": 0.552, "600 K": 0.564}}, "dielectric_response": {"method": "Perturbation theory in r²SCAN+rVV10 by our DFT code, on a shifted 2×2×2 mesh, with the ions' part from the harmonic modes at Γ. One soft mode can dominate that part in a cell.", "known_error": "These weren't checked against measurements, and defect levels in a quenched cell's gap can inflate them. In 16 cells the electronic constant was a median 7% above that of a method in VASP, and the static one 11%.", "electronic_dielectric_constant": 8.47, "static_dielectric_constant": 10.2, "mean_born_charges_e": {"H": -0.56, "Si": 0.48}}, "run_times": ["r²SCAN+rVV10 relaxation, perturbation theory with a field and Allen–Feldman sums in our DFT code (148 atoms): 1,380 s on 16 vCPUs (AMD EPYC)."]}